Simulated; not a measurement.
{"subject": "A step of wet etching: the Ge–N bond of GeF₃–NH₂, attacked in water by HCl, with 3 further water molecules", "context": "The cluster is a free molecule that stands for one site of the oxidised surface of a nitride of Ge, with no lattice to hold it. The etchant is met in hydrochloric acid and the SC-2 clean. Clusters and etchants are crossed systematically, so this needn't be a workable etch, and one step's rate isn't a film's etch rate.", "cluster_smiles": "[F][Ge:1]([F])([F])[NH2:2]", "etchant_smiles": "[ClH:3]", "numbered_atoms": "1 is the centre, 2 leaves it, and 3 or an atom like it attacks. Protons on N, O, S and halogens are free to move, so the names are of the starting forms.", "total_charge": 0, "method": {"search": "A learned potential (OrbMol-v2), with a correction for the solvent that we fitted to DFT, searched at random for the complexes, intermediates and saddles, with protons passing directly or by way of the other molecules. It kept only paths on which the named etchant breaks the named bond, though a water may bind the centre too, and which leave the cluster's other bonds whole. So an attack by another of the molecules, on another bond or on a capping group may be faster. Most of that search ran on a quicker network that we taught to copy the potential, which then refined the lowest. All structures are closed shells, so no path by way of radicals, or of the solid's own electrons and holes, was searched.", "structures_and_vibrations": "B3LYP-D4 in PySCF, in a C-PCM continuum of water with SMD's radii (but at least 2 Å for metals), then converged the lowest candidates, followed each saddle downhill to both its ends by relaxations in short steps, and gave the vibrations, by differences of its forces. Its basis is def2-SVP on H to F, and def2-TZVP on heavier atoms without the main groups' f functions, with diffuse functions on N, chalcogens and halogens. Every structure, vibration and energy here is from DFT or beyond. ", "energies": "Final energies are single points by PySCF, in the def2-TZVPD basis with density fitting, in SMD's continuum of water at 25 °C, with SMD18's radii for Br and I and at least 2 Å for each metal. Elements past Kr have def2's scalar-relativistic core potentials, and there is no other relativity, no spin–orbit coupling and no counterpoise correction. The second continuum is C-PCM, with 1.2 times the van der Waals radii (1.32 Å for H, and at least 2.4 Å for metals) and no surface tensions. The values in a vacuum are on the same structures. There most ions with two or more negative charges don't bind their last electrons, which only the basis holds in. CCSD(T) is a composite estimate of its basis limit in a vacuum, with ωB97M-V's solvation energy added: Hartree–Fock in quadruple zeta, MP2's correlation extrapolated from triple and quadruple zeta (both by PySCF), and Psi4's DLPNO-CCSD(T) less its local MP2 in triple zeta, with its normal cut-offs, but for a tight one on pairs and looser ones on triples. The bases are jun-cc-pV(n+d)Z for H, B to F and Al to Cl, cc-pwCVnZ for the d block, and aug-cc-pwCVnZ less its highest diffuse shell for the heavier p block, with core potentials from Cu on. The d block's outer cores and the heavier p block's d shells are correlated, and other cores are frozen. On 14 small reactions of ours, the local approximation was 0.014 eV (0.6% of their mean size) from canonical CCSD(T) on average, and at most 0.04 eV (3%), and bound every complex a little too weakly.", "charges_and_bond_orders": "Charges, Wiberg's bond orders (both in intrinsic atomic orbitals) and frontier levels are ωB97M-V's in SMD. Atoms are numbered by their lines in that point's own structure, and angles are in degrees.", "free_energies": "A free energy adds to each method's energy the zero-point and thermal terms of a rigid rotor and harmonic oscillator, with Grimme's free-rotor entropy for soft modes, at 1 mol/L. Each state is the lowest arrangement that was found for it, with no symmetry number or entropy of conformers, so values are for one bond. Changes of conformer and of hydrogen bonds, the moves of protons away from an intermediate's centre or within the reactants' and products' complexes, and a metal's uptake of water are all taken to be fast.", "barriers_and_rates": "The barrier is the largest rise in free energy along the path, from the separate reactants, their complex, or any intermediate that is reached before that rise's top. B3LYP-D4, with estimated thermal terms, judges which minima off the path are so reached. But where such a minimum seemed deep enough to raise the barrier, and its way in lay within about 30 kJ/mol of that top, ωB97M-V at 25 °C settles it for all methods. Every method's barrier is along the path that is lowest by ωB97M-V, which needn't be its own lowest. Rates are Eyring's, with no tunnelling or recrossing. The continuum is that of pure water at 25 °C at every temperature, which is a rough stand-in for a hot or concentrated bath, and its own entropy is counted in the energy. Bringing molecules together costs a gas's entropy here, so a barrier from the separate reactants probably grows too fast with temperature, by roughly 15 kJ/mol in 100 K, and these rates give no reliable activation energy."}, "known_errors": "These calculations missed their check against measurements, in every method. On 31 measured rates of molecules in water, ωB97M-V's barriers are 13 kJ/mol (17%) off on average, which is over a hundredfold in rate. It orders 49 of 53 clearly different pairs of molecules' rates rightly, but its differences are about as far off as the measured ones are large. Against 19 etch rates of Si, Ge and their compounds, each taken as one site's barrier, it's 27 kJ/mol (30%) off, and orders only 16 of 21 clear pairs rightly, so it doesn't predict selectivities. Its 22 activation energies are 30 kJ/mol (51%) too low on average. No molecule tested an oxidation, fluoride's attack on Si, or any bond of Si or Ge but Si–O, and nothing tested HfO₂, ZrO₂, a low-k film or any III–V compound but AlN. In our own tests, three new searches in place of the one, with an earlier and less thorough way of following them up, moved 102 barriers by 4 kJ/mol (6%) on average, 13 of them by over 10, and by at most 26. Converging and vibrating the structures again in a triple-zeta basis on every atom moved 21 smaller cases' barriers by 1.2 kJ/mol (1.4%) on average, and by at most 4. The forces leave out the grid's response. Adding it, on a finer grid, moved 34 structures' free energies by 0.3 kJ/mol on average (0.4% of a typical barrier), and by at most 3.", "separate_reactants": {"about": "The zero of every level is the cluster alone at 1 mol/L, and the etchant together with its waters at 1 mol/L, each in the continuum. That leaves out the coming together of Cl⁻ and H₃O⁺ from a dilute bath, whose free energy is +22 kJ/mol by ωB97M-V at 1 mol/L, from three waters round each.", "cluster": {"centre": "Ge2", "centre's_charge": 1.94, "centre's_neighbours": [{"atoms": "Ge2–N1", "group": "NH₂, which leaves", "length_ang": 1.785, "bond_order": 0.96, "charge": -0.97, "hydrogen_bonds_accepted": 0}, {"atoms": "Ge2–F3", "group": "F", "length_ang": 1.741, "bond_order": 0.66, "charge": -0.56, "hydrogen_bonds_accepted": 0, "angle_from_the_leaving_atom": 112}, {"atoms": "Ge2–F4", "group": "F", "length_ang": 1.741, "bond_order": 0.66, "charge": -0.56, "hydrogen_bonds_accepted": 0, "angle_from_the_leaving_atom": 112}, {"atoms": "Ge2–F5", "group": "F", "length_ang": 1.75, "bond_order": 0.65, "charge": -0.56, "hydrogen_bonds_accepted": 0, "angle_from_the_leaving_atom": 121}], "highest_filled_eV": -11.153, "lowest_empty_eV": 0.429}, "etchant_with_its_waters": {"molecules": "Cl⁻ + H₃O⁺ + 2 H₂O", "highest_filled_eV": -9.665}}, "mechanism": "associative: the centre takes a new group, and the bond breaks afterwards", "lowest_path_found": [{"point": "the reactants' complex", "molecules": "GeH₂NF₃ + Cl⁻ + H₃O⁺ + 2 H₂O", "free_energy_at_25_C_kJ_per_mol": {"ωB97M-V": 28.0, "PBE0-D3(BJ)": 23.8, "r²SCAN-D4": 25.1, "LC-ωPBE-D3(BJ)": 28.4, "CCSD(T)": 29.0, "ωB97M-V in C-PCM": 34.3}, "energy_without_thermal_terms_by_ωB97M-V_kJ_per_mol": -28.3, "centre": "Ge2", "centre's_charge": 1.95, "centre's_neighbours": [{"atoms": "Ge2–N5", "group": "NH₂, which leaves", "length_ang": 1.805, "bond_order": 0.89, "charge": -0.94, "hydrogen_bonds_accepted": 1}, {"atoms": "Ge2–F1", "group": "F", "length_ang": 1.74, "bond_order": 0.66, "charge": -0.54, "hydrogen_bonds_accepted": 0, "angle_from_the_leaving_atom": 111}, {"atoms": "Ge2–F3", "group": "F", "length_ang": 1.74, "bond_order": 0.67, "charge": -0.54, "hydrogen_bonds_accepted": 0, "angle_from_the_leaving_atom": 119}, {"atoms": "Ge2–F4", "group": "F", "length_ang": 1.734, "bond_order": 0.68, "charge": -0.55, "hydrogen_bonds_accepted": 0, "angle_from_the_leaving_atom": 111}]}, {"point": "held point 1", "what": "No lower saddle was found for this part, in which Ge2–Cl6 forms. In its place this is the structure relaxed with Ge2–Cl6 held apart, from which DFT falls to the bonded side when it's let go.", "force_left_on_that_bond_eV_per_ang": 0.01, "free_energy_at_25_C_kJ_per_mol": {"ωB97M-V": 31.1, "PBE0-D3(BJ)": 28.3, "r²SCAN-D4": 29.7, "LC-ωPBE-D3(BJ)": 32.7, "CCSD(T)": 31.2, "ωB97M-V in C-PCM": 33.4}, "energy_without_thermal_terms_by_ωB97M-V_kJ_per_mol": -24.5, "centre": "Ge2", "centre's_charge": 1.93, "centre's_neighbours": [{"atoms": "Ge2–N5", "group": "NH₂, which leaves", "length_ang": 1.8, "bond_order": 0.9, "charge": -0.94, "hydrogen_bonds_accepted": 1}, {"atoms": "Ge2–F1", "group": "F", "length_ang": 1.743, "bond_order": 0.65, "charge": -0.54, "hydrogen_bonds_accepted": 1, "angle_from_the_leaving_atom": 112}, {"atoms": "Ge2–F3", "group": "F", "length_ang": 1.738, "bond_order": 0.67, "charge": -0.55, "hydrogen_bonds_accepted": 0, "angle_from_the_leaving_atom": 112}, {"atoms": "Ge2–F4", "group": "F", "length_ang": 1.741, "bond_order": 0.67, "charge": -0.55, "hydrogen_bonds_accepted": 0, "angle_from_the_leaving_atom": 119}, {"atoms": "Ge2–Cl6", "group": "Cl", "length_ang": 3.82, "bond_order": 0, "charge": -0.82, "hydrogen_bonds_accepted": 2, "angle_from_the_leaving_atom": 57}]}, {"point": "intermediate 1", "what": "an adduct", "molecules": "GeH₂NClF₃⁻ + H₃O⁺ + 2 H₂O", "free_energy_at_25_C_kJ_per_mol": {"ωB97M-V": -19.5, "PBE0-D3(BJ)": -19.2, "r²SCAN-D4": -25.2, "LC-ωPBE-D3(BJ)": -18.5, "CCSD(T)": -7.8, "ωB97M-V in C-PCM": -14.9}, "energy_without_thermal_terms_by_ωB97M-V_kJ_per_mol": -81.3, "centre": "Ge2", "centre's_charge": 1.66, "centre's_neighbours": [{"atoms": "Ge2–N5", "group": "NH₂, which leaves", "length_ang": 1.853, "bond_order": 0.78, "charge": -0.92, "hydrogen_bonds_accepted": 1}, {"atoms": "Ge2–F1", "group": "F", "length_ang": 1.795, "bond_order": 0.57, "charge": -0.57, "hydrogen_bonds_accepted": 1, "angle_from_the_leaving_atom": 118}, {"atoms": "Ge2–F3", "group": "F", "length_ang": 1.865, "bond_order": 0.47, "charge": -0.61, "hydrogen_bonds_accepted": 1, "angle_from_the_leaving_atom": 90}, {"atoms": "Ge2–F4", "group": "F", "length_ang": 1.833, "bond_order": 0.52, "charge": -0.63, "hydrogen_bonds_accepted": 0, "angle_from_the_leaving_atom": 92}, {"atoms": "Ge2–Cl6", "group": "Cl", "length_ang": 2.188, "bond_order": 0.84, "charge": -0.36, "hydrogen_bonds_accepted": 0, "angle_from_the_leaving_atom": 127}]}, {"point": "saddle 1", "what": "Between the two ends of its descents, H18 moves from O9 to N5.", "unstable_mode_per_cm": "567i", "that_mode_mostly_changes": ["N5–H18", "O9–H18"], "free_energy_at_25_C_kJ_per_mol": {"ωB97M-V": -26.2, "PBE0-D3(BJ)": -27.4, "r²SCAN-D4": -34.0, "LC-ωPBE-D3(BJ)": -26.8, "CCSD(T)": -14.2, "ωB97M-V in C-PCM": -23.1}, "energy_without_thermal_terms_by_ωB97M-V_kJ_per_mol": -80.9, "note": "By ωB97M-V, with the thermal terms, it lies under a neighbouring minimum, and so is no barrier from that side.", "centre": "Ge2", "centre's_charge": 1.67, "centre's_neighbours": [{"atoms": "Ge2–N5", "group": "NH₂, which leaves", "length_ang": 1.87, "bond_order": 0.73, "charge": -0.87, "hydrogen_bonds_accepted": 1}, {"atoms": "Ge2–F1", "group": "F", "length_ang": 1.79, "bond_order": 0.58, "charge": -0.56, "hydrogen_bonds_accepted": 1, "angle_from_the_leaving_atom": 118}, {"atoms": "Ge2–F3", "group": "F", "length_ang": 1.856, "bond_order": 0.48, "charge": -0.61, "hydrogen_bonds_accepted": 1, "angle_from_the_leaving_atom": 90}, {"atoms": "Ge2–F4", "group": "F", "length_ang": 1.828, "bond_order": 0.52, "charge": -0.63, "hydrogen_bonds_accepted": 0, "angle_from_the_leaving_atom": 92}, {"atoms": "Ge2–Cl6", "group": "Cl", "length_ang": 2.183, "bond_order": 0.85, "charge": -0.35, "hydrogen_bonds_accepted": 0, "angle_from_the_leaving_atom": 125}], "other_changing_bonds": [{"atoms": "N5–H18", "length_ang": 1.381, "bond_order": 0.36}, {"atoms": "O9–H18", "length_ang": 1.151, "bond_order": 0.49}]}, {"point": "intermediate 2", "what": "an adduct", "molecules": "GeH₃NClF₃ + 3 H₂O", "free_energy_at_25_C_kJ_per_mol": {"ωB97M-V": -46.3, "PBE0-D3(BJ)": -42.6, "r²SCAN-D4": -44.7, "LC-ωPBE-D3(BJ)": -47.5, "CCSD(T)": -37.5, "ωB97M-V in C-PCM": -49.0}, "energy_without_thermal_terms_by_ωB97M-V_kJ_per_mol": -104.5, "centre": "Ge2", "centre's_charge": 1.71, "centre's_neighbours": [{"atoms": "Ge2–N5", "group": "NH₃, which leaves", "length_ang": 1.934, "bond_order": 0.61, "charge": -0.76, "hydrogen_bonds_accepted": 0}, {"atoms": "Ge2–F1", "group": "F", "length_ang": 1.766, "bond_order": 0.63, "charge": -0.57, "hydrogen_bonds_accepted": 0, "angle_from_the_leaving_atom": 119}, {"atoms": "Ge2–F3", "group": "F", "length_ang": 1.816, "bond_order": 0.54, "charge": -0.62, "hydrogen_bonds_accepted": 0, "angle_from_the_leaving_atom": 88}, {"atoms": "Ge2–F4", "group": "F", "length_ang": 1.839, "bond_order": 0.5, "charge": -0.6, "hydrogen_bonds_accepted": 1, "angle_from_the_leaving_atom": 88}, {"atoms": "Ge2–Cl6", "group": "Cl", "length_ang": 2.168, "bond_order": 0.87, "charge": -0.33, "hydrogen_bonds_accepted": 0, "angle_from_the_leaving_atom": 121}]}, {"point": "saddle 2", "what": "Between the two ends of its descents, Ge2–O8 forms.", "unstable_mode_per_cm": "99i", "that_mode_mostly_changes": ["Ge2–O8"], "free_energy_at_25_C_kJ_per_mol": {"ωB97M-V": -43.0, "PBE0-D3(BJ)": -34.7, "r²SCAN-D4": -40.3, "LC-ωPBE-D3(BJ)": -41.4, "CCSD(T)": -32.9, "ωB97M-V in C-PCM": -49.1}, "energy_without_thermal_terms_by_ωB97M-V_kJ_per_mol": -100.7, "centre": "Ge2", "centre's_charge": 1.69, "centre's_neighbours": [{"atoms": "Ge2–N5", "group": "NH₃, which leaves", "length_ang": 1.953, "bond_order": 0.58, "charge": -0.74, "hydrogen_bonds_accepted": 0}, {"atoms": "Ge2–F1", "group": "F", "length_ang": 1.808, "bond_order": 0.55, "charge": -0.61, "hydrogen_bonds_accepted": 0, "angle_from_the_leaving_atom": 87}, {"atoms": "Ge2–F3", "group": "F", "length_ang": 1.831, "bond_order": 0.51, "charge": -0.59, "hydrogen_bonds_accepted": 1, "angle_from_the_leaving_atom": 86}, {"atoms": "Ge2–F4", "group": "F", "length_ang": 1.773, "bond_order": 0.62, "charge": -0.57, "hydrogen_bonds_accepted": 0, "angle_from_the_leaving_atom": 136}, {"atoms": "Ge2–Cl6", "group": "Cl", "length_ang": 2.162, "bond_order": 0.87, "charge": -0.34, "hydrogen_bonds_accepted": 0, "angle_from_the_leaving_atom": 112}, {"atoms": "Ge2–O8", "group": "OH₂", "length_ang": 3.132, "bond_order": 0.04, "charge": -0.8, "hydrogen_bonds_accepted": 1, "angle_from_the_leaving_atom": 61}]}, {"point": "intermediate 3", "what": "an adduct", "molecules": "GeH₅NOClF₃ + 2 H₂O", "free_energy_at_25_C_kJ_per_mol": {"ωB97M-V": -90.9, "PBE0-D3(BJ)": -79.8, "r²SCAN-D4": -93.5, "LC-ωPBE-D3(BJ)": -87.9, "CCSD(T)": -71.3, "ωB97M-V in C-PCM": -95.8}, "energy_without_thermal_terms_by_ωB97M-V_kJ_per_mol": -157.1, "centre": "Ge2", "centre's_charge": 1.67, "centre's_neighbours": [{"atoms": "Ge2–N5", "group": "NH₃, which leaves", "length_ang": 2.017, "bond_order": 0.5, "charge": -0.74, "hydrogen_bonds_accepted": 0}, {"atoms": "Ge2–F1", "group": "F", "length_ang": 1.829, "bond_order": 0.52, "charge": -0.58, "hydrogen_bonds_accepted": 1, "angle_from_the_leaving_atom": 175}, {"atoms": "Ge2–F3", "group": "F", "length_ang": 1.818, "bond_order": 0.53, "charge": -0.62, "hydrogen_bonds_accepted": 0, "angle_from_the_leaving_atom": 89}, {"atoms": "Ge2–F4", "group": "F", "length_ang": 1.814, "bond_order": 0.53, "charge": -0.62, "hydrogen_bonds_accepted": 0, "angle_from_the_leaving_atom": 89}, {"atoms": "Ge2–Cl6", "group": "Cl", "length_ang": 2.257, "bond_order": 0.72, "charge": -0.45, "hydrogen_bonds_accepted": 0, "angle_from_the_leaving_atom": 92}, {"atoms": "Ge2–O8", "group": "OH₂", "length_ang": 1.995, "bond_order": 0.41, "charge": -0.69, "hydrogen_bonds_accepted": 0, "angle_from_the_leaving_atom": 87}]}, {"point": "saddle 3", "what": "Between the two ends of its descents, Ge2–N5 breaks, H12 moves from O8 to O9, H14 moves from O7 to O8 and H18 moves from O9 to N5.", "unstable_mode_per_cm": "167i", "that_mode_mostly_changes": ["Ge2–N5", "N5–H18"], "free_energy_at_25_C_kJ_per_mol": {"ωB97M-V": -5.1, "PBE0-D3(BJ)": 4.3, "r²SCAN-D4": -11.9, "LC-ωPBE-D3(BJ)": -0.2, "CCSD(T)": 15.6, "ωB97M-V in C-PCM": -5.6}, "energy_without_thermal_terms_by_ωB97M-V_kJ_per_mol": -64.1, "centre": "Ge2", "centre's_charge": 1.69, "centre's_neighbours": [{"atoms": "Ge2–N5", "group": "NH₃, which leaves", "length_ang": 2.846, "bond_order": 0.1, "charge": -0.84, "hydrogen_bonds_accepted": 1}, {"atoms": "Ge2–F1", "group": "F", "length_ang": 1.797, "bond_order": 0.57, "charge": -0.59, "hydrogen_bonds_accepted": 0, "angle_from_the_leaving_atom": 73}, {"atoms": "Ge2–F3", "group": "F", "length_ang": 1.805, "bond_order": 0.55, "charge": -0.61, "hydrogen_bonds_accepted": 0, "angle_from_the_leaving_atom": 89}, {"atoms": "Ge2–F4", "group": "F", "length_ang": 1.821, "bond_order": 0.53, "charge": -0.61, "hydrogen_bonds_accepted": 0, "angle_from_the_leaving_atom": 74}, {"atoms": "Ge2–Cl6", "group": "Cl", "length_ang": 2.197, "bond_order": 0.8, "charge": -0.39, "hydrogen_bonds_accepted": 0, "angle_from_the_leaving_atom": 170}, {"atoms": "Ge2–O7", "group": "OH", "length_ang": 1.837, "bond_order": 0.64, "charge": -0.8, "hydrogen_bonds_accepted": 1, "angle_from_the_leaving_atom": 82}], "other_changing_bonds": [{"atoms": "N5–H18", "length_ang": 1.93, "bond_order": 0.07}, {"atoms": "O7–H14", "length_ang": 1.448, "bond_order": 0.23}, {"atoms": "O8–H12", "length_ang": 1.052, "bond_order": 0.6}, {"atoms": "O8–H14", "length_ang": 1.053, "bond_order": 0.6}, {"atoms": "O9–H12", "length_ang": 1.464, "bond_order": 0.23}]}, {"point": "the products' complex", "molecules": "GeHOClF₃⁻ + NH₄⁺ + 2 H₂O", "free_energy_at_25_C_kJ_per_mol": {"ωB97M-V": -85.3, "PBE0-D3(BJ)": -78.4, "r²SCAN-D4": -86.7, "LC-ωPBE-D3(BJ)": -84.4, "CCSD(T)": -75.8, "ωB97M-V in C-PCM": -93.3}, "energy_without_thermal_terms_by_ωB97M-V_kJ_per_mol": -146.2, "centre": "Ge2", "centre's_charge": 1.71, "centre's_neighbours": [{"atoms": "Ge2–N5", "group": "NH₄, which leaves", "length_ang": 3.931, "bond_order": 0, "charge": -0.61, "hydrogen_bonds_accepted": 0}, {"atoms": "Ge2–F1", "group": "F", "length_ang": 1.78, "bond_order": 0.59, "charge": -0.58, "hydrogen_bonds_accepted": 0}, {"atoms": "Ge2–F3", "group": "F", "length_ang": 1.827, "bond_order": 0.52, "charge": -0.63, "hydrogen_bonds_accepted": 0}, {"atoms": "Ge2–F4", "group": "F", "length_ang": 1.846, "bond_order": 0.49, "charge": -0.61, "hydrogen_bonds_accepted": 1}, {"atoms": "Ge2–Cl6", "group": "Cl", "length_ang": 2.185, "bond_order": 0.83, "charge": -0.36, "hydrogen_bonds_accepted": 0}, {"atoms": "Ge2–O7", "group": "OH", "length_ang": 1.792, "bond_order": 0.73, "charge": -0.83, "hydrogen_bonds_accepted": 1}]}], "barrier": {"at_25_C_kJ_per_mol": {"ωB97M-V": 85.8, "PBE0-D3(BJ)": 84.1, "r²SCAN-D4": 81.6, "LC-ωPBE-D3(BJ)": 87.7, "CCSD(T)": 86.9, "ωB97M-V in C-PCM": 90.2}, "range_over_the_methods_kJ_per_mol": 8.6, "that_range_as_percent_of_ωB97M-V's_barrier": 10, "by_ωB97M-V_it_runs": "from intermediate 3 to saddle 3", "its_parts_by_ωB97M-V_kJ_per_mol": {"energy_in_a_vacuum": 108.0, "the_continuum": -15.0, "zero_point_energy": -7.8, "thermal_enthalpy": -1.3, "minus_T_times_entropy": 1.9}, "the_same_rise_by_the_structures'_B3LYP-D4_kJ_per_mol": 84.8}, "rates": [{"celsius": 25, "barrier_by_ωB97M-V_kJ_per_mol": 85.8, "log10_of_the_rate_per_second_with_1_mol_per_L_of_etchant_with_its_parts_together": {"ωB97M-V": -2.2, "PBE0-D3(BJ)": -1.9, "r²SCAN-D4": -1.5, "LC-ωPBE-D3(BJ)": -2.6, "CCSD(T)": -2.4, "ωB97M-V in C-PCM": -3.0}}, {"celsius": 80, "barrier_by_ωB97M-V_kJ_per_mol": 86.3, "log10_of_the_rate_per_second_with_1_mol_per_L_of_etchant_with_its_parts_together": {"ωB97M-V": 0.1, "PBE0-D3(BJ)": 0.4, "r²SCAN-D4": 0.7, "LC-ωPBE-D3(BJ)": -0.2, "CCSD(T)": -0.1, "ωB97M-V in C-PCM": -0.5}}], "another_path": {"mechanism": "associative: the centre takes a new group, and the bond breaks afterwards", "points": ["the reactants' complex", {"point": "saddle 4", "what": "Between the two ends of its descents, Ge2–O8 forms.", "unstable_mode_per_cm": "56i", "that_mode_mostly_changes": ["Ge2–O8"], "free_energy_at_25_C_kJ_per_mol": {"ωB97M-V": 33.0, "PBE0-D3(BJ)": 31.6, "r²SCAN-D4": 32.8, "LC-ωPBE-D3(BJ)": 34.8, "CCSD(T)": 31.6, "ωB97M-V in C-PCM": 36.2}, "energy_without_thermal_terms_by_ωB97M-V_kJ_per_mol": -19.3, "centre": "Ge2", "centre's_charge": 1.94, "centre's_neighbours": [{"atoms": "Ge2–N5", "group": "NH₂, which leaves", "length_ang": 1.802, "bond_order": 0.89, "charge": -0.94, "hydrogen_bonds_accepted": 1}, {"atoms": "Ge2–F1", "group": "F", "length_ang": 1.743, "bond_order": 0.66, "charge": -0.54, "hydrogen_bonds_accepted": 0, "angle_from_the_leaving_atom": 112}, {"atoms": "Ge2–F3", "group": "F", "length_ang": 1.74, "bond_order": 0.67, "charge": -0.55, "hydrogen_bonds_accepted": 0, "angle_from_the_leaving_atom": 119}, {"atoms": "Ge2–F4", "group": "F", "length_ang": 1.737, "bond_order": 0.68, "charge": -0.55, "hydrogen_bonds_accepted": 0, "angle_from_the_leaving_atom": 112}, {"atoms": "Ge2–O8", "group": "OH₂", "length_ang": 3.362, "bond_order": 0, "charge": -0.81, "hydrogen_bonds_accepted": 1, "angle_from_the_leaving_atom": 58}]}, {"point": "intermediate 4", "what": "an adduct", "molecules": "GeH₄NOF₃ + Cl⁻ + H₃O⁺ + H₂O", "free_energy_at_25_C_kJ_per_mol": {"ωB97M-V": -1.8, "PBE0-D3(BJ)": -1.5, "r²SCAN-D4": -7.9, "LC-ωPBE-D3(BJ)": 0.0, "CCSD(T)": 8.0, "ωB97M-V in C-PCM": 1.2}, "energy_without_thermal_terms_by_ωB97M-V_kJ_per_mol": -65.7, "centre": "Ge2", "centre's_charge": 1.86, "centre's_neighbours": [{"atoms": "Ge2–N5", "group": "NH₂, which leaves", "length_ang": 1.834, "bond_order": 0.81, "charge": -0.93, "hydrogen_bonds_accepted": 1}, {"atoms": "Ge2–F1", "group": "F", "length_ang": 1.774, "bond_order": 0.6, "charge": -0.56, "hydrogen_bonds_accepted": 1, "angle_from_the_leaving_atom": 119}, {"atoms": "Ge2–F3", "group": "F", "length_ang": 1.762, "bond_order": 0.63, "charge": -0.57, "hydrogen_bonds_accepted": 0, "angle_from_the_leaving_atom": 128}, {"atoms": "Ge2–F4", "group": "F", "length_ang": 1.799, "bond_order": 0.57, "charge": -0.61, "hydrogen_bonds_accepted": 0, "angle_from_the_leaving_atom": 96}, {"atoms": "Ge2–O8", "group": "OH₂", "length_ang": 2.032, "bond_order": 0.39, "charge": -0.68, "hydrogen_bonds_accepted": 0, "angle_from_the_leaving_atom": 88}]}, {"point": "saddle 5", "what": "Between the two ends of its descents, H17 moves from O9 to N5.", "unstable_mode_per_cm": "874i", "that_mode_mostly_changes": ["N5–H17", "O9–H17"], "free_energy_at_25_C_kJ_per_mol": {"ωB97M-V": -6.6, "PBE0-D3(BJ)": -8.8, "r²SCAN-D4": -16.7, "LC-ωPBE-D3(BJ)": -7.3, "CCSD(T)": 5.2, "ωB97M-V in C-PCM": -4.2}, "energy_without_thermal_terms_by_ωB97M-V_kJ_per_mol": -62.4, "note": "By ωB97M-V, with the thermal terms, it lies under a neighbouring minimum, and so is no barrier from that side.", "centre": "Ge2", "centre's_charge": 1.88, "centre's_neighbours": [{"atoms": "Ge2–N5", "group": "NH₂, which leaves", "length_ang": 1.863, "bond_order": 0.73, "charge": -0.86, "hydrogen_bonds_accepted": 1}, {"atoms": "Ge2–F1", "group": "F", "length_ang": 1.768, "bond_order": 0.62, "charge": -0.55, "hydrogen_bonds_accepted": 1, "angle_from_the_leaving_atom": 118}, {"atoms": "Ge2–F3", "group": "F", "length_ang": 1.758, "bond_order": 0.64, "charge": -0.56, "hydrogen_bonds_accepted": 0, "angle_from_the_leaving_atom": 125}, {"atoms": "Ge2–F4", "group": "F", "length_ang": 1.794, "bond_order": 0.58, "charge": -0.6, "hydrogen_bonds_accepted": 0, "angle_from_the_leaving_atom": 96}, {"atoms": "Ge2–O8", "group": "OH₂", "length_ang": 2.006, "bond_order": 0.42, "charge": -0.68, "hydrogen_bonds_accepted": 0, "angle_from_the_leaving_atom": 88}], "other_changing_bonds": [{"atoms": "N5–H17", "length_ang": 1.32, "bond_order": 0.41}, {"atoms": "O9–H17", "length_ang": 1.198, "bond_order": 0.44}]}, {"point": "intermediate 5", "what": "an adduct", "molecules": "GeH₅NOF₃⁺ + Cl⁻ + 2 H₂O", "free_energy_at_25_C_kJ_per_mol": {"ωB97M-V": -38.2, "PBE0-D3(BJ)": -37.6, "r²SCAN-D4": -46.7, "LC-ωPBE-D3(BJ)": -39.1, "CCSD(T)": -25.2, "ωB97M-V in C-PCM": -37.0}, "energy_without_thermal_terms_by_ωB97M-V_kJ_per_mol": -102.4, "centre": "Ge2", "centre's_charge": 1.9, "centre's_neighbours": [{"atoms": "Ge2–N5", "group": "NH₃, which leaves", "length_ang": 1.935, "bond_order": 0.6, "charge": -0.76, "hydrogen_bonds_accepted": 0}, {"atoms": "Ge2–F1", "group": "F", "length_ang": 1.8, "bond_order": 0.56, "charge": -0.61, "hydrogen_bonds_accepted": 0, "angle_from_the_leaving_atom": 90}, {"atoms": "Ge2–F3", "group": "F", "length_ang": 1.76, "bond_order": 0.65, "charge": -0.56, "hydrogen_bonds_accepted": 0, "angle_from_the_leaving_atom": 123}, {"atoms": "Ge2–F4", "group": "F", "length_ang": 1.801, "bond_order": 0.56, "charge": -0.61, "hydrogen_bonds_accepted": 0, "angle_from_the_leaving_atom": 91}, {"atoms": "Ge2–O7", "group": "OH₂", "length_ang": 1.845, "bond_order": 0.61, "charge": -0.7, "hydrogen_bonds_accepted": 0, "angle_from_the_leaving_atom": 114}]}, {"point": "saddle 6", "what": "Between the two ends of its descents, Ge2–Cl6 forms.", "unstable_mode_per_cm": "72i", "that_mode_mostly_changes": ["Ge2–Cl6"], "free_energy_at_25_C_kJ_per_mol": {"ωB97M-V": -35.5, "PBE0-D3(BJ)": -28.1, "r²SCAN-D4": -41.1, "LC-ωPBE-D3(BJ)": -32.2, "CCSD(T)": -20.3, "ωB97M-V in C-PCM": -42.5}, "energy_without_thermal_terms_by_ωB97M-V_kJ_per_mol": -101.0, "centre": "Ge2", "centre's_charge": 1.87, "centre's_neighbours": [{"atoms": "Ge2–N5", "group": "NH₃, which leaves", "length_ang": 1.95, "bond_order": 0.58, "charge": -0.74, "hydrogen_bonds_accepted": 0}, {"atoms": "Ge2–F1", "group": "F", "length_ang": 1.795, "bond_order": 0.56, "charge": -0.6, "hydrogen_bonds_accepted": 0, "angle_from_the_leaving_atom": 88}, {"atoms": "Ge2–F3", "group": "F", "length_ang": 1.755, "bond_order": 0.64, "charge": -0.57, "hydrogen_bonds_accepted": 0, "angle_from_the_leaving_atom": 110}, {"atoms": "Ge2–F4", "group": "F", "length_ang": 1.795, "bond_order": 0.56, "charge": -0.6, "hydrogen_bonds_accepted": 0, "angle_from_the_leaving_atom": 88}, {"atoms": "Ge2–Cl6", "group": "Cl", "length_ang": 3.374, "bond_order": 0.08, "charge": -0.78, "hydrogen_bonds_accepted": 3, "angle_from_the_leaving_atom": 67}, {"atoms": "Ge2–O7", "group": "OH₂", "length_ang": 1.862, "bond_order": 0.59, "charge": -0.68, "hydrogen_bonds_accepted": 0, "angle_from_the_leaving_atom": 142}]}, "intermediate 3", "saddle 3", "the products' complex"], "barrier_at_25_C_kJ_per_mol": {"ωB97M-V": 85.8, "PBE0-D3(BJ)": 84.1, "r²SCAN-D4": 81.6, "LC-ωPBE-D3(BJ)": 87.7, "CCSD(T)": 86.9, "ωB97M-V in C-PCM": 90.2}}, "other_minima": [{"point": "intermediate 6", "what": "an adduct", "molecules": "GeH₄NOClF₃⁻ + H₃O⁺ + H₂O", "free_energy_at_25_C_kJ_per_mol": {"ωB97M-V": -66.6, "PBE0-D3(BJ)": -57.3, "r²SCAN-D4": -73.8, "LC-ωPBE-D3(BJ)": -63.5, "CCSD(T)": -44.9, "ωB97M-V in C-PCM": -60.3}, "energy_without_thermal_terms_by_ωB97M-V_kJ_per_mol": -129.3, "centre": "Ge2", "centre's_charge": 1.65, "centre's_neighbours": [{"atoms": "Ge2–N5", "group": "NH₃, which leaves", "length_ang": 2.027, "bond_order": 0.5, "charge": -0.73, "hydrogen_bonds_accepted": 0}, {"atoms": "Ge2–F1", "group": "F", "length_ang": 1.834, "bond_order": 0.51, "charge": -0.64, "hydrogen_bonds_accepted": 0, "angle_from_the_leaving_atom": 87}, {"atoms": "Ge2–F3", "group": "F", "length_ang": 1.885, "bond_order": 0.43, "charge": -0.59, "hydrogen_bonds_accepted": 1, "angle_from_the_leaving_atom": 86}, {"atoms": "Ge2–F4", "group": "F", "length_ang": 1.877, "bond_order": 0.45, "charge": -0.61, "hydrogen_bonds_accepted": 1, "angle_from_the_leaving_atom": 85}, {"atoms": "Ge2–Cl6", "group": "Cl", "length_ang": 2.307, "bond_order": 0.64, "charge": -0.5, "hydrogen_bonds_accepted": 0, "angle_from_the_leaving_atom": 90}, {"atoms": "Ge2–O9", "group": "OH", "length_ang": 1.826, "bond_order": 0.69, "charge": -0.9, "hydrogen_bonds_accepted": 0, "angle_from_the_leaving_atom": 174}]}], "net_reaction": {"about": "That bond's reaction with the neutral reagent, between separate molecules in the continuum with no explicit water, each at 1 mol/L but for water, which is pure. Against eight measured equilibria, ωB97M-V's net reactions are 28 kJ/mol (109%) too favourable for the four in which HF replaces a borate's OH, and 6 (47%) off on average for the rest.", "smiles": "Cl + [NH2][Ge]([F])([F])[F] >> N + [F][Ge]([F])([F])[Cl]", "free_energy_at_25_C_kJ_per_mol": {"ωB97M-V": -12.4, "PBE0-D3(BJ)": -14.4, "r²SCAN-D4": -16.0, "LC-ωPBE-D3(BJ)": -8.9, "CCSD(T)": -9.7, "ωB97M-V in C-PCM": -15.1}, "energy_without_thermal_terms_by_ωB97M-V_kJ_per_mol": -17.3}, "other_saddles_or_held_points": {"about": "These are the structures' own B3LYP-D4 energies, with no thermal terms, above the reactants' complex. None is on the paths above.", "list": [{"between": ["intermediate 6", "intermediate 3"], "is_a_saddle": true, "energy_kJ_per_mol": -79.2, "changing_bonds_ang": ["O–H 2.26", "O–H 1.42", "O–H 1.07"]}, {"between": ["the products' complex", "intermediate 6"], "is_a_saddle": true, "energy_kJ_per_mol": -9.0, "changing_bonds_ang": ["Ge–N 2.83", "N–H 2.01", "O–H 1.38", "O–H 1.09"]}, {"between": ["the reactants' complex", "intermediate 2"], "is_a_saddle": true, "energy_kJ_per_mol": 9.6, "changing_bonds_ang": ["Ge–Cl 3.50"]}]}, "starts_in_the_search": 8777, "series": ["MF₃–NH₂, in which what changes is the element M", "GeF₃–NH₂ with each etchant"], "structures_ang": {"the separate cluster": ["N 0.252 -0.089 -1.194", "Ge 0.010 0.111 0.563", "F 0.091 1.783 1.042", "F 1.253 -0.697 1.476", "F -1.459 -0.434 1.341", "H 0.307 -1.072 -1.475", "H -0.455 0.397 -1.753"], "the reactants' complex": ["F 1.729 1.647 1.143", "Ge 0.130 2.190 0.725", "F 0.172 3.900 1.048", "F 0.034 2.081 -1.003", "N -1.131 1.169 1.516", "Cl 1.687 -1.248 -2.800", "O -1.251 -1.344 -1.867", "O 1.864 -1.297 0.282", "O -0.661 -1.375 0.608", "H -2.075 1.475 1.254", "H -1.050 1.201 2.539", "H -1.672 -2.155 -2.193", "H -0.979 -1.390 -0.379", "H -0.340 -1.338 -2.268", "H 1.906 -1.254 -0.711", "H 2.166 -0.425 0.587", "H 0.376 -1.371 0.542", "H -0.907 -0.468 0.980"], "held point 1": ["F -0.370 -0.629 2.074", "Ge -1.487 -1.354 0.949", "F -3.020 -0.630 1.332", "F -1.629 -2.990 1.528", "N -1.007 -1.058 -0.761", "Cl 1.884 -2.409 -0.505", "O 0.131 1.394 -0.961", "O 2.505 0.528 -1.191", "O -0.062 2.266 1.456", "H -0.150 -1.611 -0.967", "H -1.760 -1.305 -1.414", "H 2.850 0.575 -2.097", "H -0.393 0.522 -0.942", "H 0.044 1.788 -0.019", "H 1.122 1.101 -1.085", "H 2.385 -0.442 -1.001", "H -0.181 1.458 1.986", "H -0.860 2.795 1.619"], "intermediate 1": ["F 0.358 -1.614 1.057", "Ge 0.016 -0.016 1.798", "F 1.709 0.493 1.202", "F -1.620 -0.677 2.292", "N -0.756 1.297 0.742", "Cl 0.657 0.196 3.879", "O 2.061 0.411 -1.509", "O -1.026 -2.091 -1.338", "O -0.513 0.420 -1.715", "H -0.206 2.160 0.748", "H -1.711 1.513 1.037", "H -0.632 -2.146 -0.445", "H 2.078 0.477 -0.528", "H 2.515 1.205 -1.832", "H -1.966 -2.302 -1.217", "H -0.775 -0.564 -1.655", "H 0.509 0.431 -1.767", "H -0.699 0.807 -0.749"], "saddle 1": ["F 0.364 -1.638 1.071", "Ge 0.026 -0.037 1.797", "F 1.712 0.471 1.206", "F -1.618 -0.675 2.279", "N -0.741 1.269 0.700", "Cl 0.627 0.254 3.875", "O 2.093 0.420 -1.528", "O -1.042 -2.109 -1.336", "O -0.537 0.459 -1.688", "H -0.207 2.143 0.733", "H -1.707 1.471 0.971", "H -0.644 -2.164 -0.446", "H 2.103 0.475 -0.548", "H 2.562 1.212 -1.834", "H -1.976 -2.341 -1.210", "H -0.797 -0.514 -1.649", "H 0.467 0.462 -1.780", "H -0.685 0.843 -0.613"], "intermediate 2": ["F 2.453 0.437 2.792", "Ge 1.546 -0.091 1.371", "F 2.127 -1.792 1.630", "F 0.856 1.608 1.233", "N -0.261 -0.743 1.586", "Cl 2.463 0.045 -0.589", "O -0.976 -1.939 -0.779", "O -0.882 2.304 -0.800", "O -0.890 0.154 -2.506", "H -0.315 -1.432 2.347", "H -0.925 0.015 1.785", "H -0.241 2.124 -0.082", "H -0.894 0.957 -1.927", "H -0.282 -2.562 -1.047", "H -0.575 3.126 -1.211", "H -0.944 -1.208 -1.452", "H -0.565 -1.228 0.689", "H -1.696 0.223 -3.040"], "saddle 2": ["F 1.013 1.006 2.557", "Ge 1.232 1.042 0.762", "F 1.179 0.728 -1.041", "F -0.383 1.757 0.610", "N 1.963 -0.764 0.912", "Cl 2.780 2.549 0.699", "O -2.581 -0.950 -0.894", "O -0.736 -1.375 1.079", "O -1.037 0.467 -2.664", "H 2.517 -0.887 1.768", "H 2.532 -1.028 0.099", "H -1.426 -1.220 0.385", "H 1.125 -1.377 0.961", "H -2.094 -0.399 -1.557", "H -3.302 -0.385 -0.579", "H -1.159 -1.150 1.920", "H -0.243 0.643 -2.120", "H -1.381 1.344 -2.896"], "intermediate 3": ["F 1.427 1.082 0.208", "Ge 0.825 -0.553 0.766", "F 0.819 0.008 2.495", "F 0.532 -1.069 -0.948", "N 0.014 -2.295 1.379", "Cl 2.908 -1.414 0.863", "O 0.648 2.116 -2.205", "O -1.038 0.158 0.701", "O -1.817 1.280 -1.457", "H 0.357 -2.561 2.309", "H 0.238 -3.059 0.733", "H 1.043 1.810 -1.362", "H -2.159 0.640 -2.100", "H 0.771 3.078 -2.210", "H -1.357 0.593 -0.180", "H -1.229 0.782 1.422", "H -0.973 1.629 -1.848", "H -1.008 -2.225 1.434"], "saddle 3": ["F 0.848 1.374 2.290", "Ge -0.609 1.127 1.267", "F -0.562 -0.620 1.717", "F -0.261 2.740 0.497", "N 1.655 0.720 -0.408", "Cl -2.194 1.775 2.644", "O -1.514 0.634 -0.253", "O -1.404 -1.707 -1.118", "O 0.974 -2.075 -0.421", "H 1.760 0.460 -1.393", "H 2.569 0.582 0.031", "H -0.416 -1.965 -0.868", "H 1.014 -2.553 0.422", "H -1.497 -0.708 -0.799", "H -1.519 1.344 -0.915", "H -1.491 -1.728 -2.088", "H 1.496 1.731 -0.409", "H 1.152 -1.131 -0.196"], "the products' complex": ["F 0.457 0.330 1.834", "Ge -1.094 1.121 1.467", "F -1.794 0.387 2.987", "F -0.300 1.768 -0.069", "N 2.185 0.607 -0.640", "Cl -1.374 3.152 2.222", "O -2.304 0.298 0.433", "O -1.347 -1.521 -1.431", "O 1.293 -2.009 -0.929", "H 2.839 0.724 0.141", "H 1.325 1.157 -0.454", "H 0.325 -1.868 -1.092", "H 1.339 -2.528 -0.111", "H -1.691 -0.847 -0.799", "H -2.949 -0.176 0.984", "H -1.454 -1.121 -2.307", "H 2.631 0.933 -1.504", "H 1.916 -0.408 -0.732"], "saddle 4": ["F -0.152 -0.354 1.935", "Ge 1.449 -0.423 1.250", "F 2.097 -1.900 1.904", "F 2.329 0.838 2.059", "N 1.424 -0.202 -0.539", "Cl -2.643 -0.676 -1.946", "O -1.397 2.240 1.117", "O -0.320 -2.460 -0.755", "O -0.668 1.379 -1.179", "H 1.084 -1.080 -0.967", "H 2.347 0.051 -0.907", "H -1.374 0.691 -1.461", "H -1.131 1.531 1.729", "H -0.904 3.024 1.409", "H -0.266 -3.294 -1.245", "H -1.086 -1.981 -1.152", "H 0.180 0.846 -0.979", "H -0.969 1.770 -0.273"], "intermediate 4": ["F -0.348 -0.419 1.732", "Ge 1.094 -0.875 0.806", "F 1.806 -2.377 1.390", "F 2.140 0.132 1.869", "N 1.476 0.011 -0.754", "Cl -2.460 -0.957 -1.776", "O -1.371 2.153 1.068", "O -0.115 -2.104 -0.268", "O -0.705 1.424 -1.293", "H 1.582 -0.627 -1.548", "H 2.324 0.577 -0.666", "H -1.361 0.683 -1.513", "H -1.072 1.367 1.564", "H -0.848 2.891 1.419", "H -0.433 -2.889 0.213", "H -0.917 -1.715 -0.750", "H 0.197 0.933 -1.122", "H -0.989 1.792 -0.371"], "saddle 5": ["F -0.382 -0.442 1.757", "Ge 1.048 -0.885 0.817", "F 1.848 -2.375 1.292", "F 2.103 0.114 1.870", "N 1.404 0.066 -0.746", "Cl -2.498 -1.050 -1.749", "O -1.348 2.206 1.092", "O -0.135 -2.086 -0.270", "O -0.664 1.380 -1.324", "H 1.595 -0.565 -1.532", "H 2.214 0.683 -0.624", "H -1.337 0.671 -1.528", "H -1.069 1.416 1.590", "H -0.798 2.927 1.438", "H -0.415 -2.904 0.179", "H -0.959 -1.714 -0.747", "H 0.343 0.782 -1.071", "H -0.953 1.778 -0.444"], "intermediate 5": ["F -2.410 0.410 -0.426", "Ge -0.896 1.377 -0.324", "F -1.840 2.863 -0.363", "F 0.616 2.345 -0.185", "N -0.222 0.514 -1.919", "Cl 1.320 -2.115 -0.945", "O -0.459 0.505 1.242", "O 1.977 -0.098 1.402", "O -1.034 -1.942 1.171", "H 0.433 1.115 -2.435", "H 1.961 -0.746 0.656", "H -0.982 0.239 -2.555", "H 2.614 0.586 1.138", "H 0.577 0.394 1.374", "H -0.317 -2.188 0.535", "H -0.812 -0.486 1.287", "H 0.297 -0.364 -1.647", "H -0.822 -2.409 1.995"], "saddle 6": ["F -2.156 0.032 -0.554", "Ge -0.728 1.115 -0.450", "F -1.663 2.594 -0.321", "F 0.870 1.926 -0.360", "N -0.369 0.732 -2.328", "Cl 1.063 -1.710 -0.889", "O -0.424 0.450 1.263", "O 2.000 -0.142 1.704", "O -1.068 -1.993 1.469", "H 0.181 1.476 -2.776", "H 2.037 -0.693 0.888", "H -1.233 0.585 -2.863", "H 2.677 0.544 1.585", "H 0.582 0.366 1.514", "H -0.441 -2.248 0.754", "H -0.808 -0.504 1.428", "H 0.185 -0.146 -2.345", "H -0.706 -2.387 2.280"], "intermediate 6": ["F -0.416 -2.705 0.871", "Ge 0.269 -1.234 0.016", "F -0.729 -0.153 1.196", "F 1.107 0.332 -0.589", "N 1.705 -1.224 1.447", "Cl 1.626 -2.526 -1.330", "O -0.324 2.366 -1.449", "O -1.966 1.862 0.304", "O -1.093 -1.090 -1.192", "H 1.942 -2.176 1.743", "H 1.384 -0.711 2.275", "H -1.289 2.158 -0.501", "H -0.678 2.210 -2.340", "H 0.288 1.608 -1.260", "H -1.524 1.054 0.728", "H -1.997 2.571 0.971", "H -0.866 -1.569 -2.004", "H 2.562 -0.772 1.114"]}, "run_times": ["search by a learned potential (OrbMol-v2) plus a model of solvation, 2 runs (11 to 18 atoms): 124 to 1,065 s each on 16 vCPUs (AMD EPYC, Intel Xeon).", "convergence of saddles, with the descents to their ends, by B3LYP-D4 in C-PCM water, in PySCF, 10 runs (18 atoms): 242 to 805 s each on 8 vCPUs (AMD EPYC, Intel Xeon).", "relaxation of the lowest candidates by B3LYP-D4 in C-PCM water, in PySCF, 8 runs (18 atoms): 182 to 1,349 s each on 8 vCPUs (AMD EPYC, Intel Xeon).", "vibrations by B3LYP-D4 in C-PCM water, in PySCF, 15 runs (18 atoms): 277 to 426 s each on 16 vCPUs (AMD EPYC, Intel Xeon).", "def2-TZVPD single points in PySCF, in four functionals in SMD water, and in ωB97M-V also in C-PCM and a vacuum, 22 runs (2 to 18 atoms): 9 to 636 s each on 4 vCPUs (AMD EPYC, Intel Xeon).", "search by a learned potential (OrbMol-v2) plus a model of solvation, 4 runs (2 to 7 atoms): 9 to 112 s each on 4 vCPUs (AMD EPYC).", "relaxation of the lowest candidates by B3LYP-D4 in C-PCM water, in PySCF, 5 runs (2 to 11 atoms): 16 to 324 s each on 4 vCPUs (AMD EPYC, Intel Xeon).", "vibrations by B3LYP-D4 in C-PCM water, in PySCF, 5 runs (2 to 11 atoms): 7 to 170 s each on 4 vCPUs (AMD EPYC)."]}